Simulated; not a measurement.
{"material": "amorphous Si₉₅Y₅ oxynitride with 70% N", "nominal_atomic_percent": {"N": 41.58, "O": 17.82, "Si": 38.57, "Y": 2.03}, "how_its_cells_were_made": "The learned potential PET-MAD-S 1.6 cooled 6 melts of about 101 atoms (starting temperature 3700 to 4200 K) at 81 to 93 K/ps, with its pressure corrected to DFT's, to 45% of their starting temperature, and then to 300 K in a few ps. VASP, in r²SCAN+rVV10 without spin, then relaxed each glass's atoms and volume at 0 K. Springs kept the hot anions from pairing. So fast a quench leaves more disorder than a real glass has, and the composition may really crystallise or unmix.", "cells": 5, "density": {"method": "The volume that VASP's r²SCAN+rVV10 gave after the learned potential's quench.", "known_error": "It was 4% from the measured density (root mean square) in 45 oxide glasses and dense films.", "g_per_cm3": 3.06}, "thermal_conductivity": {"method": "Calculated by the harmonic theory of Allen and Feldman, in r²SCAN+rVV10 without spin, by our plane-wave PAW DFT code. That relaxed each cell's atoms again at its volume, to 0.003 eV/Å, and found its force constants by perturbation theory, at 500 eV and Γ. They were interpolated to 4×4×4 wavevectors, with the long-ranged forces of the Born charges. A mode's diffusivity sums its couplings to the others by the heat flux, and we gave that sum's delta function a Gaussian's standard deviation of 1.7 to 1.8 meV, which is four spacings of the lower half of the modes. The modes have Bose–Einstein statistics, and the structure is frozen at every temperature. Anharmonicity, the long free paths of sound waves, any electrons' heat and a film's interfaces are left out.", "known_error": "It usually reads low, and it failed its check on films. For about 55 bulk oxide glasses at room temperature, it gave a median 0.8 of the measured value, and 0.65 to 1.1 for eight in ten. About a quarter of those were measured as diffusivities, which we multiplied by our own heat capacities. For 19 oxide and nitride films the median was 0.8 too, but that range was 0.5 to 1.6, and it predicted the changes between one laboratory's films no better than assuming none. In–Zn and In–Ga–Zn oxides read 0.45 to 0.75, and no oxide of Hf or Zr could be checked. Other temperatures are nearly unchecked, and the cold values can be much lower still, as Si₃N₄'s was at 100 K.", "numerical_tests": "In tests on three to fourteen oxide cells each, other k-points, a higher cutoff or HSE06 moved the value at 300 K by under 2%. Twice the atoms moved Al₂O₃'s by 2%, and SiO₂'s by −1 ± 8%. VASP's force constants, with our own sum, agreed within 3% in two cells.", "cautions": ["Some of these results are doubtful; see the notes after them."], "at_300_k_w_per_m_k": 1.18, "its_standard_error_over_the_cells": 0.03, "by_cell_at_300_k_w_per_m_k": {"1": 1.15, "2": 1.17, "3": 1.11, "4": 1.24, "5": 1.25}, "thermal_diffusivity_at_300_k_mm2_per_s": 0.581, "by_temperature_w_per_m_k": {"100 K": 0.437, "150 K": 0.703, "200 K": 0.909, "250 K": 1.06, "300 K": 1.18, "400 K": 1.34, "500 K": 1.44, "600 K": 1.51}, "notes_on_the_results": {"cautions": ["In cells 2, 3, 4 and 5, halving or doubling the Gaussian changes the value at 100 K by 10 to 13%."]}}, "minimum_thermal_conductivity": {"method": "Cahill and Pohl's formula, for comparison, with the speeds of sound from Voigt's averages of VASP's r²SCAN+rVV10 elastic constants. For those a learned potential proposed how the ions follow a strain.", "known_error": "For about 75 oxides and nitrides, the value at 300 K was a median 1.0 times the measured one, and 0.7 to 1.6 for eight in ten. Such cells' Young's moduli average about a fifth under the measured ones, so the speeds are probably a tenth low.", "longitudinal_and_transverse_speeds_km_per_s": [8.84, 5.07], "at_300_k_w_per_m_k": 1.5, "at_high_temperature_w_per_m_k": 2.1}, "thermodynamics": {"method": "Our harmonic sums over the same r²SCAN+rVV10 modes of our DFT code, at constant volume.", "known_error": "They weren't checked against measurements. They leave out anharmonicity, expansion, the glass transition and the configurational entropy.", "heat_capacity_j_per_g_k": {"100 K": 0.175, "150 K": 0.319, "200 K": 0.451, "250 K": 0.567, "300 K": 0.665, "400 K": 0.812, "500 K": 0.91, "600 K": 0.975}, "vibrational_entropy_at_300_k_j_per_k_and_mole_of_atoms": 11.1, "zero_point_energy_mev_per_atom": 108.0}, "vibrations": {"method": "Our sums over the same harmonic r²SCAN+rVV10 modes and Allen–Feldman diffusivities of our DFT code, with the cells pooled. A participation ratio is 1 where all atoms share a mode's energy equally.", "known_error": "They weren't checked against measurements. In four cells of various glasses, VASP's wavenumbers agreed within about 5 cm⁻¹ (root mean square). So small a cell describes the lowest band poorly, and overstates a localised mode's participation ratio.", "columns": ["per cent of the modes", "their mean diffusivity in mm²/s", "per cent of the conductivity at 300 K", "their mean participation ratio at Γ", "per cent of the infrared intensity at Γ, by the Born charges of every cell"], "by_wavenumber_per_cm": {"0 to 100": [1.7, 1.55, 7.8, 0.06, 0.2], "100 to 200": [8.4, 0.81, 19.8, 0.35, 0.8], "200 to 300": [11.7, 0.712, 22.4, 0.47, 1.4], "300 to 400": [13.3, 0.644, 20.7, 0.49, 3.7], "400 to 500": [12.4, 0.502, 13.1, 0.46, 6.7], "500 to 600": [8.1, 0.414, 5.9, 0.42, 6.0], "600 to 700": [8.3, 0.348, 4.1, 0.36, 6.9], "700 to 800": [8.2, 0.219, 2.1, 0.3, 13.3], "800 to 900": [8.6, 0.22, 1.7, 0.24, 23.4], "900 to 1000": [7.6, 0.239, 1.2, 0.21, 19.1], "1000 to 1100": [6.5, 0.26, 0.9, 0.18, 10.8], "1100 to 1200": [4.3, 0.225, 0.4, 0.1, 5.7], "1200 to 1300": [0.8, 0.089, 0.0, 0.03, 1.4], "1300 to 1400": [0.2, 0.041, 0.0, 0.02, 0.8]}}, "dielectric_response": {"method": "Perturbation theory in r²SCAN+rVV10 by our DFT code, on a shifted 2×2×2 mesh, with the ions' part from the harmonic modes at Γ. One soft mode can dominate that part in a cell, so these are medians over every cell.", "known_error": "These weren't themselves checked against measurements. In 356 oxide cells both constants were a median 2% above those of a method in VASP, whose static constant erred by about 25% against measured oxides. That one was 1.6 to 1.8 times too high for five of nine films with much La or Zr, and only 0.4 to 0.6 of the four highest measured constants, those of Nb₂O₅, SrTa₂O₆, LaLuO₃ and a bismuth borate.", "electronic_dielectric_constant": 3.64, "static_dielectric_constant": 8.09, "mean_born_charges_e": {"N": -2.34, "O": -1.98, "Si": 3.25, "Y": 3.62}}, "notes_on_the_results": {"remarks": ["One melt gave no relaxation. The relaxation stalled."]}, "run_times": ["r²SCAN+rVV10 relaxation, perturbation theory with a field and Allen–Feldman sums in our DFT code, 5 runs (101 atoms): 316 to 444 s each on 16 vCPUs (AMD EPYC)."]}